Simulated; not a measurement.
{"formula": "PbSbS2Cl", "space_group": "P2_1/m", "property": "one free layer's structure and bands, and the energy to peel it off the crystal", "method": {"name": "r²SCAN+rVV10, with HSE06 for the gap that is marked so", "program": "dft", "known_error": "In our tests its exfoliation energies lay within the wide scatter of measurements for three crystals and 35% under the one measurement for a fourth, the gaps of 11 monolayers were on average a fifth narrower than tunnelling spectra give on a substrate (which itself narrows them), and the ionisation energies of three dichalcogenides were within 0.15 eV of the usual values on a substrate, so that with the narrow gaps their affinities came out 0.4 to 0.6 eV too large, while wide-gap BN's ionisation energy was 1.5 eV too small. Those tests were all without HSE06."}, "notes": ["Here k is in the reciprocal vectors of the layer's cell.", "The layer's other figures leave out spin–orbit coupling.", "The shortest contact between the crystal's layers is S–Cl.", "The layer was relaxed with about 14 Å of vacuum between its images, keeping its symmetry, and wasn't tested for distortions or unstable vibrations. Its cell is converged to about 0.3% by its stress, with any steps made between relaxations in fixed cells.", "The space group and the ground state are the bulk crystal's, as are the sizes of the errors in the later notes, though their warnings about the method hold for the layer too."], "caution": "Some of these results are doubtful; see the notes after them.", "structure": {"free_layer": {"layer_group_in_its_standard_setting": "p2_1/m11", "cell": {"a": 5.618, "b": 5.665, "gamma": 90.0}, "columns": ["element", "x", "y", "height_Å"], "atoms": [["Pb", 0.25, 0.0573, -3.267], ["Pb", 0.75, 0.9427, 3.267], ["Sb", 0.75, 0.2357, -0.674], ["Sb", 0.25, 0.7643, 0.674], ["S", 0.75, 0.071, -2.842], ["S", 0.25, 0.149, -0.55], ["S", 0.75, 0.8509, 0.55], ["S", 0.25, 0.929, 2.842], ["Cl", 0.25, 0.5897, -2.649], ["Cl", 0.75, 0.4103, 2.649]], "relaxed_in": "r²SCAN+rVV10"}, "bulk_crystal": {"cell": {"a": 5.704, "b": 5.485, "c": 9.175, "beta": 109.95}, "sites": [["Pb", "2e", 0.1757, 0.25, 0.4108], ["Sb", "2e", 0.203, 0.25, 0.9334], ["S", "2e", 0.8994, 0.25, 0.072], ["S", "2e", 0.9088, 0.25, 0.6745], ["Cl", "2e", 0.5905, 0.25, 0.3097]], "relaxed_in": "r²SCAN+rVV10", "starting_structure": "a calculated one from the Alexandria database"}}, "values": {"exfoliation_energy_meV_per_Å2": 34.4, "exfoliation_energy_meV_per_atom": 108, "exfoliation_energy_without_relaxing_the_layer_meV_per_Å2": 43.1, "layer_band_gap_eV": 1.61, "layer_gap_is_direct": null, "layer_least_direct_gap_eV": 1.66, "layer_least_direct_gap_at": "a point near k = (0.36, 0.5)", "layer_band_gap_hse06_eV": 1.97, "layer_band_gap_with_spin_orbit_eV": 1.51, "layer_ionisation_energy_eV": 5.31, "layer_electron_affinity_eV": 3.7, "layer_magnetic_order": "none", "layer_thickness_between_outermost_nuclei_Å": 6.53, "layer_strain_when_freed_percent": {"least": -0.7, "greatest": 2.4}, "layer_spacing_in_the_crystal_Å": 8.62, "shortest_contact_between_layers_Å": 3.22}, "ground_state": {"method": "r²SCAN+rVV10", "program": "dft", "energy_above_hull_meV_per_atom": 67, "magnetic_order": "none"}, "notes_on_the_results": {"notes": ["The layer's gap comes out indirect, with its valence top at a point near k = (0.44, 0.48) and its conduction bottom at a point near k = (0.35, 0.49), but by under 0.1 eV, too little for the method to settle.", "In HSE06, by the DFT code, at the same positions and without spin–orbit coupling, the layer's gap is 1.97 eV, indirect by 0.13 eV. The crystal's gap in HSE06 is 1.99 eV.", "In the DFT code's r²SCAN+rVV10, the layer's gap is 1.51 eV with spin–orbit coupling and 1.60 eV without.", "The remaining notes are on the crystal's structure and ground state.", "The crystal's relaxation moved far from the starting structure.", "Spin–orbit coupling narrows the gap in r²SCAN+rVV10 little, if at all. In our tests on such compounds of Pb, Bi or Po, that gap was typically 20 to 30% narrower than HSE06's, which may itself be too wide."]}, "run_times": {"this_property": ["r²SCAN+rVV10 single point, 8 runs (10 atoms): from 12 s (80 k-points) to 17 s (20 k-points, cell with vacuum) on 4 vCPUs (Intel Xeon), summing to 1.8 min.", "r²SCAN+rVV10 single point (10 atoms, 80 k-points): 9 s on 16 vCPUs (Intel Xeon).", "r²SCAN+rVV10 relaxation in a fixed cell, 5 runs (10 atoms, 20 k-points, cell with vacuum): from 12 s (8 steps) to 18 s (9 steps) on 16 vCPUs (Intel Xeon), summing to 75 s.", "r²SCAN+rVV10 single point with band energies, 6 runs (10 atoms, 16 k-points, cell with vacuum): from 10 s (bands at 27 k-points) to 23 s (bands at 57 k-points) on 16 vCPUs (Intel Xeon), summing to 1.7 min.", "HSE06 single point with band energies (10 atoms, 18 k-points, bands at 6 k-points, cell with vacuum): 25 s on 32 vCPUs (Intel Xeon).", "HSE06 single point with band energies (10 atoms, 36 k-points, bands at 3 k-points): 22 s on 16 vCPUs (Intel Xeon).", "r²SCAN+rVV10+SOC single point with band energies (10 atoms, 12 k-points, bands at 17 k-points, cell with vacuum): 16 s on 16 vCPUs (Intel Xeon).", "Together these used 80 vCPU-minutes."]}}